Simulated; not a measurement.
{"formula": "La2O2(O2)", "space_group": "Amm2", "property": "spin–orbit splittings at the band edges", "method": {"name": "r²SCAN with spin–orbit coupling", "program": "dft", "known_error": "In our tests on 11 semiconductors with no atom heavier than tellurium, r²SCAN's split-off energies were typically 5% under the measured ones (in Carrier and Wei, arXiv:cond-mat/0403409), while its gaps are usually too narrow, and its spin splittings have had only one test against measurement (Sakano et al., arXiv:1205.3005)."}, "notes": ["The bands, and so the gap, were made self-consistent with spin–orbit coupling, with no atom moved.", "Coordinates of k are in the reciprocal axes of the conventional cell.", "The remaining notes are on the crystal's structure and ground state.", "The gap in r²SCAN is typically 20 to 30% too narrow, by our tests."], "values": {"r²SCAN_gap_without_the_coupling_eV": 2.84, "r²SCAN_gap_with_the_coupling_eV": 2.83, "valence_top_at": "Γ", "conduction_bottom_at": "near k = (0.5, 0.01, 0)", "valence_spin_splitting_meV": 0, "valence_spin_splitting_coefficient_α_eV_Å": "under 0.05", "conduction_spin_splitting_meV": 2, "conduction_spin_splitting_coefficient_α_eV_Å": 0.08}, "structure": {"cell": {"a": 4.305, "b": 3.748, "c": 11.523}, "sites": [["La", "2a", 0, 0, 0], ["La", "2b", 0.5, 0, 0.2851], ["O", "2a", 0, 0, 0.3729], ["O", "2b", 0.5, 0, 0.9111], ["O", "4c", 0.1735, 0, 0.6491]], "relaxed_in": "r²SCAN", "starting_structure": "a calculated one from the Alexandria database"}, "ground_state": {"method": "r²SCAN", "program": "dft", "energy_above_hull_meV_per_atom": 69, "magnetic_order": "none"}, "notes_on_the_results": {"notes": ["Without the coupling, neither edge is a threefold level that lies clear of the other bands, so no split-off energy is given.", "Spins at the valence edge: the band's two branches lie within 1 meV of each other. Near Γ they have no splitting that is linear in k, or one with a coefficient under 0.05 eV Å. The fit gives about 0.047, which is too small to be resolved here.", "Spins at the conduction edge: the band's two branches lie 2.0 meV apart. The edge lies 0.012 Å⁻¹ from the zone-boundary point k = (0.5, 0, 0), where time reversal makes them meet, and under 1 meV lower than the band there. Near that point they part by 2αk, with a linear coefficient α of 0.08 eV Å along [0 1 0], 0.07 along [1 0 0], and next to nothing at right angles to both. The spins circle round the point at right angles to k, in Rashba's pattern. Their component along any one axis makes up at most 59% of their squared length, with each direction of k weighted by its splitting squared. Rashba's pattern makes up 99% of the spins' squared length, with the same weights.", "The remaining notes are on the crystal's structure and ground state.", "The crystal lies 69 meV per atom above another structure of this formula, one built by analogy with a form of NdO₂, in space group C2/m."]}, "run_times": {"this_property": ["r²SCAN+SOC single point with band energies (6 atoms, 120 k-points, with a search for the band edges over many further k-points): 15 s on 16 vCPUs (AMD EPYC)."]}}